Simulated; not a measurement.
{"material": "rutile TiO₂ with 1 In for Ti and 1 Sb for Ti in 8 formula units, in the lowest arrangement found, stress-free", "wanted": "its energy against competing phases", "series": ["rutile TiO₂ with 1 M for Ti and 1 Sb for Ti in 8 formula units, in the lowest arrangement found, stress-free: M changes", "rutile TiO₂ with 1 In for Ti in 8 formula units, made neutral, in the lowest arrangement found, stress-free: what makes it neutral changes", "rutile TiO₂ with 1 In for Ti and 1 M for Ti in 8 formula units, in the lowest arrangement found, stress-free: M changes", "rutile TiO₂ with n times 1 In for Ti and 1 Sb for Ti, in the lowest arrangement found, stress-free: the share changes"], "method": "Plane-wave PAW DFT in VASP 6.6.1 (a patched build, r10), at 0 K and without spin, in a neutral periodic cell, Ti₆InSbO₁₆. It has a cutoff of 600 eV, mostly the GW potentials, a correction for Pulay stress, and 16 k-points, moved a quarter of a step off Γ. The learned potential PET-MAD relaxed all 4 distinct arrangements of the added and missing atoms. It then searched for distortions from 37 shaken starts, and PBEsol relaxed its lowest 3 minima and went on from the lowest. Each functional relaxed the atoms and the lattice itself, and went on downhill wherever a vibration at Γ was unstable, alone or with a strain, whose stiffness was taken from the learned potential. So only distortions with this cell's period were tried. Each other phase has its own search and relaxations, in a cell and on a k-mesh of its own. The α-PbO₂-type cell had no test of its vibrations in DFT. HSE06's energies are for the r²SCAN+rVV10 structures, as PBEsol's on a fine k-mesh plus the hybrid's change from it on a coarse one.", "definitions": "A formula unit is that of the undoped host, TiO₂, with its share of any added or missing atoms. Energies have no zero-point or thermal part, and no surfaces. A cell's framework is the bonds of the cations on Ti's sites, up to 1.3 times each one's mean length. The cell counts as its phase while it keeps most of the ideal framework's bonds, gains few others, and keeps roughly its shape, so it may be tilted, distorted, or rebuilt around a dopant. Coordinations are Hoppe's effective ones.", "known_errors": ["Against measurements, where the first method is judged by marks that were set beforehand.", "The enthalpy from undoped rutile to anatase, brookite and α-PbO₂-type TiO₂, in r²SCAN+rVV10, PBEsol, the LDA and HSE06: 3 changes are off by 169%, 287%, 240% and 305% of their mean size (mark 50%); the sign is right in 0, 0, 0 and 0 of 3 (mark 100%). That misses.", "Every method here puts undoped anatase, brookite and α-PbO₂-type TiO₂ below rutile, though all three are measured to lie above it.", "In four cases, finer k-meshes moved these energies by up to 1.5 meV per formula unit (6% of that difference), and HSE06's by up to 4 meV (1% of that one).", "A doped cell is one arrangement, and not an average over them. So the arrangement, and the cell's shape, can decide the sign of a change, and of a trend with the share.", "The learned potential slightly favours polar forms. Of the first 135 cells that were searched again from another seed, two ended lower, by 1 and 4 meV per formula unit. "], "the anatase phase's energy over the rutile one's, in meV per formula unit": {"r²SCAN+rVV10": 74.3, "PBEsol": 9.4, "LDA": 42.1, "HSE06": -15.9, "methods_agree_on_the_sign": "no"}, "the α-PbO₂-type phase's energy over the rutile one's, in meV per formula unit": {"r²SCAN+rVV10": -35.9, "PBEsol": -28.5, "LDA": -37.3, "HSE06": -15.3, "methods_agree_on_the_sign": "yes"}, "changes": {"from": "rutile TiO₂, stress-free", "the anatase phase's energy over the rutile one's, in meV per formula unit": {"r²SCAN+rVV10": 78.6, "PBEsol": 72.2, "LDA": 76.7, "HSE06": 75.4, "methods_agree_on_the_sign": "yes"}, "the α-PbO₂-type phase's energy over the rutile one's, in meV per formula unit": {"r²SCAN+rVV10": -9.3, "PBEsol": -6.1, "LDA": -8.8, "HSE06": -9.1, "methods_agree_on_the_sign": "yes"}}, "each_phase_in_r²SCAN+rVV10": {"rutile": {"space_group": "Cm", "a_b_c_A": [4.639, 4.639, 3.017], "volume_per_formula_unit_A3": 32.48, "mean_bond_A_and_coordination": {"Ti": [1.953, 5.7], "Sb": [1.982, 6.0], "In": [2.116, 6.0]}, "framework's_bonds": {"ideal": 48, "lost": 0, "new": 0}, "largest_shift_from_an_ideal_site_A": 0.19, "HSE06_gap_eV": 3.55}, "anatase": {"space_group": "P1", "a_b_c_A": [3.813, 3.826, 9.832], "volume_per_formula_unit_A3": 35.86, "mean_bond_A_and_coordination": {"Ti": [1.948, 5.8], "In": [2.115, 5.9], "Sb": [1.974, 6.0]}, "framework's_bonds": {"ideal": 48, "lost": 0, "new": 0}, "largest_shift_from_an_ideal_site_A": 0.2, "HSE06_gap_eV": 3.8}, "α-PbO₂-type": {"space_group": "C2", "a_b_c_A": [4.602, 5.572, 4.962], "volume_per_formula_unit_A3": 31.8, "mean_bond_A_and_coordination": {"In": [2.125, 5.8], "Ti": [1.943, 5.5], "Sb": [1.977, 6.0]}, "framework's_bonds": {"ideal": 48, "lost": 0, "new": 0}, "largest_shift_from_an_ideal_site_A": 0.22, "HSE06_gap_eV": 4.05}}, "run_times": ["a search with the learned potential PET-MAD, 3 runs (24 atoms): 97 to 137 s each on 16 vCPUs (AMD EPYC).", "PBEsol relaxation in VASP, 13 runs (24 atoms): 84 to 995 s each on 16 vCPUs (AMD EPYC, Intel Xeon).", "PBEsol forces on displaced atoms in VASP, 14 runs (24 atoms): 803 to 1,791 s each on 16 vCPUs (AMD EPYC, Intel Xeon).", "r²SCAN+rVV10 relaxation in VASP, 3 runs (24 atoms): 427 to 1,238 s each on 16 vCPUs (Intel Xeon).", "PBEsol permittivity and Born charges by perturbation theory in VASP, 3 runs (24 atoms): 1,218 to 2,195 s each on 16 vCPUs (AMD EPYC).", "r²SCAN+rVV10 forces on displaced atoms in VASP, 10 runs (24 atoms): 521 to 1,222 s each on 16 vCPUs (AMD EPYC, Intel Xeon).", "r²SCAN+rVV10 relaxation under constant forces in VASP, 4 runs (24 atoms): 1,850 to 6,995 s each on 16 vCPUs (Intel Xeon).", "r²SCAN+rVV10 levels on a fine mesh in VASP (24 atoms): 752 s on 16 vCPUs (AMD EPYC).", "PBEsol relaxation under constant forces in VASP, 2 runs (24 atoms): 524 to 682 s each on 16 vCPUs (AMD EPYC).", "PBEsol levels on a fine mesh in VASP, 4 runs (24 atoms): 230 to 375 s each on 16 vCPUs (AMD EPYC, Intel Xeon).", "LDA relaxation in VASP, 3 runs (24 atoms): 92 to 491 s each on 16 vCPUs (AMD EPYC).", "LDA forces on displaced atoms in VASP, 6 runs (24 atoms): 428 to 836 s each on 16 vCPUs (AMD EPYC, Intel Xeon).", "LDA permittivity and Born charges by perturbation theory in VASP (24 atoms): 1,609 s on 16 vCPUs (AMD EPYC).", "LDA relaxation under constant forces in VASP, 2 runs (24 atoms): 378 to 397 s each on 16 vCPUs (AMD EPYC).", "LDA levels on a fine mesh in VASP (24 atoms): 292 s on 16 vCPUs (AMD EPYC).", "HSE06 single point in VASP, 3 runs (24 atoms): 722 to 885 s each on 32 vCPUs (AMD EPYC).", "dielectric-dependent hybrid single point in VASP (24 atoms): 971 s on 32 vCPUs (AMD EPYC).", "a search with the learned potential PET-MAD (24 atoms): 130 s on 32 vCPUs (AMD EPYC)."]}